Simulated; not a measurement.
{"formula": "CaLaAgS3", "space_group": "Pnma", "property": "effective masses", "method": {"name": "r²SCAN without spin–orbit coupling or phonons, as the bare bands' conductivity masses, averaged over each edge's carriers at 300 K", "program": "The DFT code and BoltzTraP2 26.3.1", "known_error": "In our tests against HSE06 with spin–orbit coupling, r²SCAN's mean masses were 8% off for the electrons of 12 semiconductors and 13% off for the holes of nine, which were mostly too light."}, "notes": ["A carrier's mass is the harmonic mean over directions.", "The distance to the next band is the least at one k-point, among the states within 0.1 eV of the edge.", "Coordinates of k are in the reciprocal axes of the conventional cell.", "The remaining notes are on the crystal's structure and ground state.", "r²SCAN puts Cu's and Ag's filled d levels too high, so such a compound's gap is typically 0.6 to 1.1 eV too narrow, and can close."], "values": {"electron_mass_mₑ": 1.8, "electron_masses_by_direction_mₑ": {"along b": 0.9, "along c": 3.0, "along a": 4.0}, "electron_density_of_states_mass_mₑ": 2.6, "effective_density_of_conduction_states_at_300_K_per_cm3": 1.1e+20, "conduction_bottom_at": "near k = (0, 0, 0.33)", "distance_to_the_next_conduction_band_eV": 0.0, "hole_mass_mₑ": 0.85, "hole_masses_by_direction_mₑ": {"along c": 0.51, "along b": 1.2, "along a": 1.5}, "hole_density_of_states_mass_mₑ": 0.85, "effective_density_of_valence_states_at_300_K_per_cm3": 2e+19, "valence_top_at": "Γ", "distance_to_the_next_valence_band_eV": 0.13}, "structure": {"cell": {"a": 11.436, "b": 4.157, "c": 11.662}, "sites": [["Ag", "4c", 0.2478, 0.25, 0.2159], ["Ca", "4c", 0.3343, 0.25, 0.4913], ["La", "4c", 0.4871, 0.25, 0.8175], ["S", "4c", 0.0482, 0.25, 0.1326], ["S", "4c", 0.216, 0.25, 0.8312], ["S", "4c", 0.3964, 0.25, 0.0596]], "relaxed_in": "r²SCAN", "starting_structure": "a calculated one from the Open Quantum Materials Database"}, "ground_state": {"method": "r²SCAN", "program": "dft", "energy_above_hull_meV_per_atom": 92, "magnetic_order": "none"}, "run_times": {"this_property": ["r²SCAN single point with band energies, 6 runs (24 atoms, 20 k-points): from 20 s (bands at 24 k-points) to 2.5 min (bands at 320 k-points) on 16 vCPUs, summing to 5.7 min.", "r²SCAN single point with band energies (24 atoms, 20 k-points, bands at 1 k-point): 24 s on 4 vCPUs (Intel Xeon).", "BoltzTraP2, band interpolation and Boltzmann transport (24 atoms, 11 bands, 357 irreducible k-points): 8 s on 4 vCPUs (Intel Xeon).", "Together these used 94 vCPU-minutes."]}}